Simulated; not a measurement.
{"series": "Capture at the levels of v_Si–H_i in silicon", "what_changes": "the charge", "about": "These values are gathered from the members' own records, and the series may have further members that aren't given here. A pair of members is compared in the methods that have both. The methods disagree on it if two put it in opposite orders, each by more than any stated margin, and it's otherwise too close to tell if one is within that margin. Signs are counted likewise. A percentage is null where the mean size is within the margin. Agreement between methods doesn't show that they're right.", "quantities": [{"quantity": "the level above the valence band, in eV", "methods_and_checks": ["DFT, in supercells of 120 to 224 sites, with the screened hybrid HSE06, r²SCAN with 1/ε∞ of exact exchange (DD-r²SCAN), the middle-range hybrid HISS and plain r²SCAN. Each has its own band edges and its own curves, along the line between the two charges' minima. A small v is a vacancy. HSE06's levels passed their lab check, missing 55 measured ones, mostly in Si, Ge and GaN, by 0.13 eV on average (10% of the gap), while HISS's and r²SCAN's failed it. HSE06's differences within a host missed by 0.14 eV, nearly their own mean size, its only three in oxides were about 0.4 eV too shallow, and no gate oxide or silicon nitride was checked."], "members": [{"member": "(+1/0)", "note": "Its own record has further notes.", "HSE06": 0.19}, {"member": "(0/-1)", "note": "Its own record has further notes.", "HSE06": 0.79, "DD-r²SCAN": 0.73, "HISS": 0.96, "r²SCAN": 0.55}]}, {"quantity": "the mean of the two charges' relaxation energies, in eV", "methods_and_checks": ["DFT, in supercells of 120 to 224 sites, with the screened hybrid HSE06, r²SCAN with 1/ε∞ of exact exchange (DD-r²SCAN), the middle-range hybrid HISS and plain r²SCAN. Each has its own band edges and its own curves, along the line between the two charges' minima. A small v is a vacancy. These missed their lab check: 20 in HSE06, mostly in GaN, were too large by 0.17 eV on average (53% of their mean), as an offset and not a factor, though changes within a host were good to 28%."], "members": [{"member": "(+1/0)", "note": "Its own record has further notes.", "HSE06": 0.15}, {"member": "(0/-1)", "note": "Its own record has further notes.", "HSE06": 0.24, "DD-r²SCAN": 0.2, "HISS": 0.21, "r²SCAN": 0.18}]}, {"quantity": "the classical barrier to capturing a hole, in eV, where the level is in the gap and the curves give one under 2.5", "methods_and_checks": ["DFT, in supercells of 120 to 224 sites, with the screened hybrid HSE06, r²SCAN with 1/ε∞ of exact exchange (DD-r²SCAN), the middle-range hybrid HISS and plain r²SCAN. Each has its own band edges and its own curves, along the line between the two charges' minima. A small v is a vacancy. These missed their lab check: half of 16 in HSE06 were 0.12 to 2.3 eV where the measured activation energy is under 0.09, so a high one doesn't show that the real capture is slow."], "members": [{"member": "(+1/0)", "note": "Its own record has further notes. HSE06's rests on an extended curve.", "HSE06": 0.0}, {"member": "(0/-1)", "note": "Its own record has further notes. HSE06's is 0.4 to over 2.5, by where the extension begins. r²SCAN's rests on an extended curve. In HSE06 the range of the hole's barrier includes an extension from a point at which two orbitals seem to mix, which tends to be too high."}]}]}